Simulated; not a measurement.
{"formula": "C10H14O5", "space_group": "P-1", "property": "Bader charges", "method": {"name": "r²SCAN+rVV10, with Bader's analysis of the density", "program": "our DFT code", "known_error": "In our tests on over 100 crystals, our DFT code's and VASP's mean charges of an element differed by 0.01 e in the median, and by about 0.3 e at most, in perchlorates, where our DFT code's match a calculation with all the electrons."}, "notes": ["Sites are numbered by element in the order of the structure's list, and are given only where an element's atoms differ by 0.05 e or more.", "A Bader charge is not an oxidation state: in a salt it's usually smaller, and in an alloy it also counts how the atoms share the space.", "Our own script averages the atoms' charges, and gives any maximum of the density on a bond between two like atoms of a non-metal or metalloid to those atoms.", "The remaining notes are on the crystal's structure and ground state.", "In a crystal of molecules, the gap in r²SCAN+rVV10 was typically 35 to 45% narrower than by G₀W₀ in our tests."], "structure": {"cell": {"a": 7.324, "b": 8.26, "c": 8.874, "alpha": 85, "beta": 68.8, "gamma": 81.5}, "sites": [["C", "2i", 0.0188, 0.3964, 0.2862], ["C", "2i", 0.0819, 0.5618, 0.2818], ["C", "2i", 0.1473, 0.6236, 0.7558], ["C", "2i", 0.1917, 0.7921, 0.7701], ["C", "2i", 0.1908, 0.9141, 0.6291], ["C", "2i", 0.2765, 0.5109, 0.8011], ["C", "2i", 0.2798, 0.8622, 0.4587], ["C", "2i", 0.2915, 0.3304, 0.8191], ["C", "2i", 0.4021, 0.7545, 0.7816], ["C", "2i", 0.4328, 0.8488, 0.9067], ["H", "2i", 0.0248, 0.3644, 0.6203], ["H", "2i", 0.022, 0.9765, 0.8811], ["H", "2i", 0.0898, 0.6307, 0.1694], ["H", "2i", 0.2819, 0.2772, 0.7144], ["H", "2i", 0.2254, 0.547, 0.2953], ["H", "2i", 0.3319, 0.7319, 0.4508], ["H", "2i", 0.1692, 0.8946, 0.4018], ["H", "2i", 0.1714, 0.2908, 0.9252], ["H", "2i", 0.3321, 0.8211, 0.0278], ["H", "2i", 0.3241, 0.2508, 0.359], ["H", "2i", 0.4031, 0.9322, 0.3969], ["H", "2i", 0.4047, 0.9796, 0.88], ["H", "2i", 0.4315, 0.2831, 0.8328], ["H", "2i", 0.4145, 0.1803, 0.0996], ["O", "2i", 0.0547, 0.8626, 0.9129], ["O", "2i", 0.1103, 0.2713, 0.3273], ["O", "2i", 0.1164, 0.0541, 0.6646], ["O", "2i", 0.4119, 0.5773, 0.8347], ["O", "2i", 0.4563, 0.234, 0.3695]], "relaxed_in": "r²SCAN+rVV10", "starting_structure": "a measured one from the Crystallography Open Database"}, "values": {"mean_charges_e": {"C": 0.39, "H": 0.14, "O": -1.18}, "charges_of_unlike_sites_e": {"C1": 0.94, "C2": -0.06, "C3": 0.0, "C4": 0.54, "C5": 1.03, "C6": 0.54, "C7": -0.04, "C8": -0.04, "C9": 0.97, "C10": -0.01, "H1": 0.08, "H2": 0.61, "H3": 0.05, "H4": 0.09, "H5": 0.05, "H6": 0.04, "H7": 0.1, "H8": 0.11, "H9": 0.04, "H10": 0.64, "H11": 0.07, "H12": 0.03, "H13": 0.04, "H14": 0.05, "O1": -1.16, "O2": -1.21, "O3": -1.2, "O4": -1.09, "O5": -1.21}, "mean_basin_volumes_Å3": {"C": 8.2, "H": 5.8, "O": 16.0}}, "ground_state": {"method": "r²SCAN+rVV10", "program": "our DFT code", "energy_above_hull_meV_per_atom": 191, "magnetic_order": "none"}, "notes_on_the_results": {"notes": ["The remaining notes are on the crystal's structure and ground state.", "Its volume ends 6% smaller than in the measured structure from which it began. The calculation leaves out thermal and zero-point expansion."]}, "run_times": {"this_property": ["Our DFT code, r²SCAN+rVV10 single point with Bader charges (58 atoms, 80 k-points): 20 s on 16 vCPUs (AMD EPYC)."]}}